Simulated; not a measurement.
{"formula": "AgAu2Bi", "space_group": "P4/mmm", "property": "electric field gradients and quadrupole couplings", "method": {"name": "r²SCAN", "program": "dft", "known_error": "These runs use's own PAW data, which differ from the ground state's."}, "notes": ["Spin–orbit coupling is left out, which can move the gradients at and beside Au and Bi. In our tests it moved some heavy elements' by next to nothing, and Bi's in Bi₂Se₃ by over half."], "caution": "Some of these results are doubtful; see the notes after them.", "structure": {"cell": {"a": 3.638, "c": 6.213}, "sites": [["Ag", "1a", 0, 0, 0], ["Au", "2h", 0.5, 0.5, 0.226], ["Bi", "1b", 0, 0, 0.5]], "relaxed_in": "r²SCAN", "starting_structure": "a calculated one from the Alexandria database"}, "values": {"sites": {"Ag": {"Vzz_1e21_V_per_m2": 3.33, "asymmetry": 0.0}, "Au": {"Vzz_1e21_V_per_m2": -10.3, "asymmetry": 0.0, "isotope": "197Au", "quadrupole_coupling_size_MHz": 136, "highest_NQR_line_MHz": 68.0}, "Bi": {"Vzz_1e21_V_per_m2": -10.0, "asymmetry": 0.0, "Vzz_axis": "along c (towards a neighbouring Ag)", "isotope": "209Bi", "quadrupole_coupling_size_MHz": 102, "highest_NQR_line_MHz": 17.1}}}, "ground_state": {"method": "r²SCAN", "program": "dft", "energy_above_hull_meV_per_atom": 116, "magnetic_order": "none"}, "notes_on_the_results": {"notes": ["The gradients are for atoms at rest. Vzz is the tensor's principal value of largest size. A coupling is the size of eQVzz/h, for the isotope's tabulated quadrupole moment Q (Stone, IAEA, INDC(NDS)-0833, 2021, and for Bi arXiv:2503.19488).", "By Löwdin's projections in the DFT code, Bi's p orbital along the axis of Vzz holds 1.17 electrons, and the two across it 1.07 each on average. These counts move charge from anions to cations, so they compare only between sites with like neighbours, and to about 0.03 electron. In our tests an imbalance of under 0.2 electron followed the gradient poorly.", "The gradient at Au is less sure than the known error says. Those of linear gold(I) were 11 to 38% too small, and those of square-planar gold(III) up to 1.9 mm/s off, most of all where the measured one is near zero.", "At Ag and Au, a coarser mesh of k-points may change the gradient by up to a quarter, or by 0.04 × 10²¹ V/m² where it is small."]}, "run_times": {"this_property": ["r²SCAN single point with electric field gradients (4 atoms, 12,288 k-points): 68 s on 4 vCPUs (Intel Xeon).", "r²SCAN single point with electric field gradients on a coarser k-mesh as a check (4 atoms, 4,608 k-points): 58 s on 4 vCPUs (Intel Xeon).", "r²SCAN single point (4 atoms, 2,592 k-points): 21 s on 4 vCPUs (AMD EPYC).", "Together these used 9.8 vCPU-minutes."]}}